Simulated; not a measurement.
{"formula": "C14H12CdN8S2", "space_group": "P-1", "property": "Seebeck coefficient against doping and temperature", "of": {"carriers": "holes"}, "method": {"name": "Boltzmann equation at a constant relaxation time, on HSE06's bands with spin–orbit coupling, as our own script fitted them to its levels and r²SCAN's", "program": "The DFT code and BoltzTraP2 26.3.1", "known_error": "In our only tests with gaps over 1 eV in r²SCAN, on three oxides and TiCoSb, whose gaps reach 2.2 eV, it fell short of all 14 measured coefficients, typically by a third. Our checks add no k-points between the lines that a note describes, so a value can occasionally be off by several times what they show, above all where many bands cross near an edge, as in a supercell."}, "notes": ["Each mass is that of one parabolic band with as many holes and the same conductivity or Seebeck coefficient.", "While one sign of carrier conducts, the coefficient depends on how the relaxation time changes with energy, and not on its length. The second set of values has scattering in proportion to the density of states, which in doped crystals missed measurements by more, nearly always falling short, and sometimes had the wrong sign.", "The highest power factor is sought among the dopings of 10¹⁷ to 10²¹ per cm³ that give the coefficient the carriers' own sign, and leave the Fermi level within 0.5 eV of the gap.", "Doping only moves the Fermi level in the static crystal's bands, which is crude at 10²¹ per cm³. Phonon drag and polarons are left out, and whether the crystal can be so doped or so heated isn't calculated.", "The remaining notes are on the crystal's structure and ground state.", "The gap in r²SCAN+rVV10 is typically 20 to 30% too narrow, by our tests."], "caution": "Some of these results are doubtful; see the notes after them.", "structure": {"cell": {"a": 5.959, "b": 7.328, "c": 10.306, "alpha": 70.77, "beta": 81.74, "gamma": 84.43}, "sites": [["Cd", "1a", 0, 0, 0], ["C", "2i", 0.1018, 0.2002, 0.3646], ["C", "2i", 0.1175, 0.1133, 0.2612], ["C", "2i", 0.2196, 0.7328, 0.8048], ["C", "2i", 0.2319, 0.6452, 0.703], ["C", "2i", 0.2733, 0.2885, 0.5461], ["C", "2i", 0.2771, 0.162, 0.4589], ["C", "2i", 0.5009, 0.2249, 0.8837], ["N", "2i", 0.0433, 0.8532, 0.8223], ["N", "2i", 0.0735, 0.6778, 0.6187], ["N", "2i", 0.319, 0.1648, 0.9096], ["N", "2i", 0.4196, 0.0179, 0.4554], ["H", "2i", 0.1236, 0.2634, 0.6236], ["H", "2i", 0.2607, 0.016, 0.2471], ["H", "2i", 0.252, 0.4403, 0.4834], ["H", "2i", 0.35, 0.7057, 0.8732], ["H", "2i", 0.375, 0.5472, 0.6893], ["H", "2i", 0.4258, 0.2608, 0.5976], ["S", "2i", 0.2485, 0.6853, 0.1584]], "relaxed_in": "r²SCAN+rVV10", "starting_structure": "a measured one from the Crystallography Open Database"}, "values": {"net_doping_per_cm3": [1e+18, 1e+19, 1e+20, 1e+21], "seebeck_coefficient_microvolt_per_K": {"300 K": [614, 416, 220, 29], "600 K": [668, 469, 271, 73], "900 K": [708, 510, 312, 119]}, "seebeck_coefficient_with_scattering_by_density_of_states_microvolt_per_K": {"300 K": [585, 388, 197, 28], "600 K": [652, 454, 256, 58], "900 K": [691, 492, 294, 96]}, "seebeck_coefficient_by_axis_microvolt_per_K": {"best conducting": {"300 K": [622, 424, 228, 36], "600 K": [674, 476, 277, 77], "900 K": [712, 513, 315, 119]}, "second": {"300 K": [589, 390, 192, -23], "600 K": [636, 437, 238, 36], "900 K": [685, 486, 288, 104]}, "third": {"300 K": [579, 380, 184, -11], "600 K": [642, 444, 246, 72], "900 K": [719, 521, 326, 166]}}, "conductivity_over_relaxation_time_1e18_per_ohm_m_s": {"300 K": [0.016, 0.16, 1.5, 9.9], "600 K": [0.011, 0.11, 1.1, 7.1], "900 K": [0.0073, 0.073, 0.7, 5.1]}, "conductivity_over_relaxation_time_by_axis_1e18_per_ohm_m_s": {"best conducting": {"300 K": [0.037, 0.37, 3.6, 26], "600 K": [0.027, 0.27, 2.6, 19], "900 K": [0.018, 0.18, 1.8, 13]}, "second": {"300 K": [0.0086, 0.085, 0.78, 2.8], "600 K": [0.0046, 0.046, 0.43, 2.1], "900 K": [0.0027, 0.027, 0.25, 1.6]}, "third": {"300 K": [0.0023, 0.022, 0.2, 0.69], "600 K": [0.0012, 0.012, 0.11, 0.58], "900 K": [0.00075, 0.0074, 0.071, 0.5]}}, "fermi_level_below_the_valence_band_top_eV": {"300 K": [-0.13, -0.07, 0.0, 0.12], "600 K": [-0.31, -0.19, -0.07, 0.09], "900 K": [-0.52, -0.34, -0.16, 0.05]}, "conductivity_mass_in_electron_masses": {"300 K": [1.8, 1.8, 1.8, 2.8], "600 K": [2.5, 2.6, 2.7, 4.0], "900 K": [3.9, 3.9, 4.0, 5.5]}, "seebeck_mass_in_electron_masses": {"300 K": [2.6, 2.5, 2.5, 0.98], "600 K": [1.9, 1.9, 1.9, 1.3], "900 K": [1.8, 1.8, 1.7, 1.5]}, "highest_power_factor_over_relaxation_time_1e10_W_per_m_K2_s": {"300 K": 7.8, "600 K": 9.2, "900 K": 9.5}, "doping_at_that_power_factor_per_cm3": {"300 K": 2e+20, "600 K": 2e+20, "900 K": 4e+20}, "seebeck_coefficient_at_that_power_factor_microvolt_per_K": {"300 K": 178, "600 K": 194, "900 K": 194}, "gap_of_these_bands_eV": 2.99}, "ground_state": {"method": "r²SCAN+rVV10", "program": "dft", "energy_above_hull_meV_per_atom": 273, "magnetic_order": "none"}, "notes_on_the_results": {"notes": ["The bands are r²SCAN's, corrected by a fit to HSE06's own levels at 49 k-points. Near the edges the fit misses a point that is left out of it by about 8 meV, on average.", "The bands have a gap of 2.99 eV, against a gap of 2.08 eV in r²SCAN with spin–orbit coupling.", "Within 0.3 eV of their top, the valence bands have maxima at a point near k = (0, 0.27, 0.46) (2 valleys), at the zone-boundary point k = (0.5, 0.5, 0.5) (one valley, 0.22 eV lower) and at Γ (one valley, 0.27 eV lower). Here k is in the reciprocal axes of the conventional cell. Valleys with a barrier of under 15 meV between them count as one. Where two bands cross, the interpolation can make the crossing look like a valley.", "The sums count the calculated bands' states within 1.2 eV of the band edges, with BoltzTraP2's limit on the Fermi function's argument (fd._FD_XMAX) set to 60. For the second set, our script finds the mean squared velocity at each energy in bins of 0.005 meV, on up to eight randomly shifted k-meshes.", "BoltzTraP2 interpolated the bands from 458 k-points that symmetry leaves distinct, and misses further points near the edges by about 1 meV. The crystal's lattice planes lie up to 9.7 Å apart, so each k-point near a band edge was put on a line of 12 across the zone, at right angles to those planes. As a check, the sums were repeated with lines of half as many, and with a Fourier series that is smoother from one line to the next, each time with other random shifts. That changes the given tables of Seebeck coefficients and conductivities by 4% or less, with a coefficient's size taken as at least 86 μV/K and at most 500.", "The values without an axis are for grains of all orientations side by side. In so low a symmetry the axes are the conductivity's principal ones, which are found anew at each doping and temperature. It can conduct under 5% as well along the third as it does at best, so the coefficient there is of little use.", "The remaining notes are on the crystal's structure and ground state.", "Its volume ends 5% smaller than in the measured structure from which it began. The calculation leaves out thermal and zero-point expansion."]}, "run_times": {"this_property": ["r²SCAN single point, 2 runs (37 atoms): 6 s (24 k-points) and 11 s (105 k-points) on 16 vCPUs (AMD EPYC).", "r²SCAN single point with band energies, 2 runs (37 atoms, 24 k-points): 12 s (bands at 46 k-points) and 21 s (bands at 106 k-points) on 16 vCPUs (AMD EPYC).", "r²SCAN+SOC single point with band energies, 4 runs (37 atoms, 24 k-points): from 20 s (bands at 7 k-points) to 51 s (bands at 62 k-points) on 16 vCPUs (AMD EPYC), summing to 2.8 min.", "Gaussian-process model of a hybrid's correction to the bands, 4 runs: 1 to 2 s each on 4 vCPUs (AMD EPYC), summing to 7 s.", "HSE06+SOC single point with band energies, 3 runs (37 atoms, 12 k-points, light settings): from 60 s to 2.9 min (both of those: bands at 12 k-points) on 32 vCPUs, summing to 5.3 min.", "r²SCAN+SOC single point with band energies, 3 runs (37 atoms, 24 k-points): from 2.3 min (bands at 104 k-points) to 2.9 min (bands at 105 k-points) on 16 vCPUs (Intel Xeon), summing to 7.7 min.", "BoltzTraP2, band interpolation and Boltzmann transport, 3 runs (37 atoms, 11 bands): from 12 s (230 irreducible k-points) to 19 s (458 irreducible k-points) on 4 vCPUs (AMD EPYC), summing to 45 s.", "BoltzTraP2, band interpolation and search for valleys (37 atoms, 11 bands, 151 irreducible k-points): 3 s on 4 vCPUs (AMD EPYC).", "Together these used 5.9 vCPU-hours."]}}